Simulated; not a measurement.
{"material": "amorphous In₁₀Ge₅S₈₅", "nominal_atomic_percent": {"Ge": 5.0, "In": 10.0, "S": 85.0}, "how_its_cells_were_made": "A learned potential (a NEP) cooled 6 melts of about 100 atoms (starting temperature 1200 K) at 0.7 K/ps, under 0.3 GPa, and another, PET-MAD, annealed them. VASP, in r²SCAN+rVV10 without spin, then relaxed each glass's atoms and volume at 0 K. The melts were cooled under a load, which was chosen to bring six trial glasses near their measured densities. So fast a quench leaves more disorder than a real glass has, and the composition may really crystallise or unmix.", "cells": 6, "density": {"method": "The volume that VASP's r²SCAN+rVV10 gave after the learned potential's quench.", "known_error": "It was about 4% under the measured density in 32 chalcogenide glasses and films.", "g_per_cm3": 2.66}, "thermal_conductivity": {"method": "Calculated by the harmonic theory of Allen and Feldman, in r²SCAN+rVV10 without spin, by our plane-wave PAW DFT code. That relaxed each cell's atoms again at its volume, to 0.003 eV/Å, and found its force constants by perturbation theory, at 300 eV and Γ. They were interpolated to 4×4×4 wavevectors. The long-ranged forces of the Born charges are left out in every cell, where the filled and empty levels at that k-point, which may be a defect's, lie within 0.5 eV, and the levels there are smeared by 0.05 eV. A mode's diffusivity sums its couplings to the others by the heat flux, and we gave that sum's delta function a Gaussian's standard deviation of 0.61 to 0.64 meV, which is four spacings of the lower half of the modes. The modes have Bose–Einstein statistics, and the structure is frozen at every temperature. Anharmonicity, the long free paths of sound waves, any electrons' heat and a film's interfaces are left out.", "known_error": "It usually reads low, and it failed its check on changes. For about 35 chalcogenide glasses and films at room temperature, it gave a median of about 0.75 of the measured value, and 0.6 to 1.15 for eight in ten. Most bulk selenides read about 0.7, as did Ge₂Sb₂Te₅, the best-measured film, while one laboratory's films and two Te-rich glasses mostly read high. It followed the changes among bulk Ge–Ga–Se glasses, but among like tellurides it did worse than assuming none. Other temperatures are unchecked, and many such glasses soften or crystallise below 600 K.", "numerical_tests": "In tests on about ten chalcogenide cells, another k-point moved the value at 300 K by up to 4%, and the recommended 500 eV by about 1% at most. Leaving out the Born charges' forces lowered it by 2 to 6%. VASP's force constants, with our own sum, gave 7% more in one cell. Twice the atoms moved GeSe₂'s by −1 ± 3%.", "cautions": ["Some of these results are doubtful; see the notes after them."], "at_300_k_w_per_m_k": 0.17, "its_standard_error_over_the_cells": 0.004, "by_cell_at_300_k_w_per_m_k": {"1": 0.178, "2": 0.174, "3": 0.178, "4": 0.155, "5": 0.176, "6": 0.159}, "thermal_diffusivity_at_300_k_mm2_per_s": 0.123, "by_temperature_w_per_m_k": {"100 K": 0.149, "150 K": 0.16, "200 K": 0.166, "250 K": 0.168, "300 K": 0.17, "400 K": 0.172, "500 K": 0.173, "600 K": 0.173}, "notes_on_the_results": {"cautions": ["In cells 2, 5 and 6, some interpolated modes away from Γ are imaginary, and are left out."]}}, "minimum_thermal_conductivity": {"method": "Cahill and Pohl's formula, for comparison, with the speeds of sound from Voigt's averages of VASP's r²SCAN+rVV10 elastic constants. For those a learned potential proposed how the ions follow a strain.", "known_error": "It reads high. For about 35 chalcogenides, the value at 300 K was a median 1.3 times the measured one, and 1.1 to 2.1 for eight in ten. Such cells' Young's moduli average about 14% under the measured ones, so the speeds are probably a little low.", "longitudinal_and_transverse_speeds_km_per_s": [2.77, 1.49], "at_300_k_w_per_m_k": 0.35, "at_high_temperature_w_per_m_k": 0.36}, "thermodynamics": {"method": "Our harmonic sums over the same r²SCAN+rVV10 modes of our DFT code, at constant volume.", "known_error": "They weren't checked against measurements. They leave out anharmonicity, expansion, the glass transition and the configurational entropy.", "heat_capacity_j_per_g_k": {"100 K": 0.314, "150 K": 0.404, "200 K": 0.461, "250 K": 0.497, "300 K": 0.521, "400 K": 0.547, "500 K": 0.561, "600 K": 0.569}, "vibrational_entropy_at_300_k_j_per_k_and_mole_of_atoms": 32.9, "zero_point_energy_mev_per_atom": 40.9}, "vibrations": {"method": "Our sums over the same harmonic r²SCAN+rVV10 modes and Allen–Feldman diffusivities of our DFT code, with the cells pooled. A participation ratio is 1 where all atoms share a mode's energy equally.", "known_error": "They weren't checked against measurements. In four cells of various glasses, VASP's wavenumbers agreed within about 5 cm⁻¹ (root mean square). So small a cell describes the lowest band poorly, and overstates a localised mode's participation ratio.", "columns": ["per cent of the modes", "their mean diffusivity in mm²/s", "per cent of the conductivity at 300 K", "their mean participation ratio at Γ"], "by_wavenumber_per_cm": {"0 to 50": [10.7, 0.376, 36.8, 0.42], "50 to 100": [19.2, 0.214, 37.4, 0.42], "100 to 150": [13.1, 0.121, 14.2, 0.33], "150 to 200": [8.9, 0.061, 4.8, 0.21], "200 to 250": [8.9, 0.035, 2.6, 0.15], "250 to 300": [8.4, 0.026, 1.7, 0.1], "300 to 350": [7.2, 0.022, 1.2, 0.08], "350 to 400": [6.8, 0.013, 0.6, 0.08], "400 to 450": [5.6, 0.009, 0.3, 0.07], "450 to 500": [8.1, 0.007, 0.3, 0.06], "500 to 550": [2.6, 0.003, 0.0, 0.04], "550 to 600": [0.6, 0.0, 0.0, 0.02], "600 to 650": [0.1, 0.0, 0.0, 0.02]}}, "run_times": ["r²SCAN+rVV10 relaxation, perturbation theory and Allen–Feldman sums in our DFT code, 6 runs (100 atoms): 397 to 561 s each on 16 vCPUs (AMD EPYC, Intel Xeon)."]}